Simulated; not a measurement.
{"material": "β-Al₀.₅Ga₁.₅O₃/β-Al₀.₇₅Ga₁.₂₅O₃ on β-Al₀.₇₅Ga₁.₂₅O₃(010)", "family": "junctions of β-Ga₂O₃'s alloys", "design": {"substrate": "beta-Al0.75Ga1.25O3", "face": "010", "first": "beta-Al0.5Ga1.5O3", "second": "beta-Al0.75Ga1.25O3"}, "junction": "β-Al₀.₅Ga₁.₅O₃/β-Al₀.₇₅Ga₁.₂₅O₃ on β-Al₀.₇₅Ga₁.₂₅O₃(010)", "structure": "β-gallia", "substrate": "β-Al₀.₇₅Ga₁.₂₅O₃", "face": "(010)", "method": {"program": "dft", "version": "0.2.0 for most permittivities and relaxations of superlattices", "settings": "PAW at 520 eV. Each layer is relaxed in r²SCAN as a strained bulk crystal. Its band edges are those of a dielectric-dependent hybrid, which is PBE0 with its share of exact exchange set once to the inverse of the layer's electronic permittivity in r²SCAN. r²SCAN adds the shifts from a finer k-mesh and from spin–orbit coupling. The potentials at the atoms of an r²SCAN superlattice line up the two layers, whose middles are held while the interfaces relax, and the barriers are the mean of its two interfaces'."}, "check_against_measurements": {"summary": "The barrier for electrons was compared with 10 measured junctions of β-(Al,Ga)₂O₃ on β-Ga₂O₃ (Bhuiyan et al., 2020, 2021 and 2023; Wakabayashi et al., 2018), each a valence offset from photoemission plus measured gaps, with up to 52% Al, which was rounded to eighths. Its mean error was 0.07 eV in a value and 0.12 eV in a change between two junctions, but nine of the ten come from one laboratory and are uncertain by 0.15 to 0.2 eV, and four are on (100), which isn't offered here since its calculated value depends by up to 0.2 eV on where the alloy's cell is cut. The barrier for holes, on which the type of alignment rests, failed its check, and the face's effect, alloys with In or more Al, other substrates and the gaps are unchecked.", "properties": {"barrier for electrons": {"bar": "met", "least_change_taken_as_resolved": "0.2 eV"}}, "failed": {"barrier for holes": "an error in a change of 0.133 eV, against a bar of 0.06 and 0.125 for predicting no change"}}, "warnings": "An alloy is one small ordered cell, the interfaces are undoped, and the atoms don't vibrate. Whether a layer could be grown, or would relax its strain, separate or take another structure, is untested.", "definitions": "The barrier for electrons is the second layer's conduction edge less the first's, and that for holes is the first's valence edge less the second's. Of the four methods, the last is the result, and the only one that the check against measurements speaks of. The substrate only sets the lattice in the plane. Strain is positive under tension, against a lattice that in an alloy is interpolated linearly between calculated ones.", "barriers_from_the_first_layer_into_the_second_eV": {"r²SCAN": {"electrons": 0.273, "holes": -0.016}, "HSE06": {"electrons": 0.265, "holes": -0.005}, "dielectric-dependent hybrid": {"electrons": 0.298, "holes": 0.051}, "that hybrid with spin–orbit coupling": {"electrons": 0.298, "holes": 0.05}}, "calculated_alignment": "between straddling and staggered, as one barrier is under 0.1 eV", "layers": [{"material": "β-Al₀.₅Ga₁.₅O₃", "is_an_ordered_model_of_an_alloy": true, "strains_along_the_cell_vectors_in_the_plane_percent": [-0.4, -0.46], "principal_strains_in_the_plane_percent": [-0.48, -0.39], "strain_along_the_growth_percent": -0.11, "mean_bonds_A": {"Al–O": 1.936, "Ga–O": 1.984, "Ga–O in tetrahedra": 1.839}, "electronic_permittivity_r2scan": 3.54, "share_of_exact_exchange": 0.282, "orbitals_of_the_edges_r2scan": {"valence": {"O 2p": 0.984, "Ga 3d": 0.011}, "conduction": {"O 2s": 0.31, "O 2p": 0.046, "Al 3s": 0.074, "Ga 4s": 0.559, "Ga 4p": 0.011}}, "gap_eV": {"r²SCAN": 3.432, "HSE06": 4.566, "dielectric-dependent hybrid": 5.623, "that hybrid with spin–orbit coupling": 5.624}, "structure_before_relaxing_A": {"symbols": ["O", "O", "O", "O", "O", "O", "O", "O", "O", "O", "O", "O", "Al", "Al", "Ga", "Ga", "Ga", "Ga", "Ga", "Ga"], "cell": [[5.738, 0.0, 0.0], [-2.903396, 11.732079, 0.0], [0.0, 0.0, 3.014906]], "positions": [[0.15212, 1.935793, 0.0], [2.728206, 2.02965, 0.0], [0.034582, 5.819111, 0.0], [2.800022, 5.912968, 0.0], [0.106397, 9.70243, 0.0], [2.682484, 9.796286, 0.0], [4.25172, 0.046928, 1.507453], [1.558095, 3.83639, 1.507453], [4.134182, 3.930247, 1.507453], [-1.299578, 7.801833, 1.507453], [1.276508, 7.895689, 1.507453], [-1.417117, 11.685151, 1.507453], [2.949113, 3.988907, 0.0], [-0.114509, 7.743172, 0.0], [1.337189, 1.877133, 1.507453], [1.497415, 9.854947, 1.507453], [4.300404, 1.055887, 0.0], [-1.4658, 10.676192, 0.0], [-0.014102, 4.810153, 1.507453], [2.848706, 6.921927, 1.507453]]}, "structure_after_relaxing_A": {"symbols": ["O", "O", "O", "O", "O", "O", "O", "O", "O", "O", "O", "O", "Al", "Al", "Ga", "Ga", "Ga", "Ga", "Ga", "Ga"], "cell": [[5.738, 0.0, 0.0], [-2.903396, 11.732079, 0.0], [0.0, 0.0, 3.003792]], "positions": [[0.145172, 1.975053, -0.0], [2.747461, 2.100324, -0.0], [0.020975, 5.868612, -0.0], [2.813629, 5.863468, 0.0], [0.087143, 9.631755, 0.0], [2.689432, 9.757026, 0.0], [4.25161, 0.029498, 1.501896], [1.592937, 3.879723, 1.501896], [4.094256, 3.966308, 1.501896], [-1.259652, 7.765772, 1.501896], [1.241667, 7.852356, 1.501896], [-1.417006, 11.702582, 1.501896], [2.943081, 4.022011, -0.0], [-0.108477, 7.710068, 0.0], [1.35562, 1.900794, 1.501896], [1.478984, 9.831286, 1.501896], [4.295787, 1.078381, -0.0], [-1.461184, 10.653698, 0.0], [-0.02309, 4.818035, 1.501896], [2.857694, 6.914044, 1.501896]]}}, {"material": "β-Al₀.₇₅Ga₁.₂₅O₃", "is_an_ordered_model_of_an_alloy": true, "strains_along_the_cell_vectors_in_the_plane_percent": [0.0, 0.0], "principal_strains_in_the_plane_percent": [-0.0, 0.0], "strain_along_the_growth_percent": -0.58, "mean_bonds_A": {"Al–O": 1.932, "Ga–O": 1.984, "Ga–O in tetrahedra": 1.841}, "electronic_permittivity_r2scan": 3.44, "share_of_exact_exchange": 0.29, "orbitals_of_the_edges_r2scan": {"valence": {"O 2p": 0.985, "Ga 3d": 0.005}, "conduction": {"O 2s": 0.309, "O 2p": 0.053, "Al 3s": 0.129, "Ga 4s": 0.496, "Ga 4p": 0.012}}, "gap_eV": {"r²SCAN": 3.689, "HSE06": 4.825, "dielectric-dependent hybrid": 5.972, "that hybrid with spin–orbit coupling": 5.973}, "structure_before_relaxing_A": {"symbols": ["O", "O", "O", "O", "O", "O", "O", "O", "O", "O", "O", "O", "Al", "Al", "Al", "Ga", "Ga", "Ga", "Ga", "Ga"], "cell": [[5.738, 0.0, 0.0], [-2.903396, 11.732079, 0.0], [0.0, 0.0, 2.991]], "positions": [[0.15212, 1.935793, 0.0], [2.728206, 2.02965, 0.0], [0.034582, 5.819111, 0.0], [2.800022, 5.912968, 0.0], [0.106397, 9.70243, 0.0], [2.682484, 9.796286, 0.0], [4.25172, 0.046928, 1.4955], [1.558095, 3.83639, 1.4955], [4.134182, 3.930247, 1.4955], [-1.299578, 7.801833, 1.4955], [1.276508, 7.895689, 1.4955], [-1.417117, 11.685151, 1.4955], [2.949113, 3.988907, 0.0], [-0.114509, 7.743172, 0.0], [1.337189, 1.877133, 1.4955], [1.497415, 9.854947, 1.4955], [4.300404, 1.055887, 0.0], [-1.4658, 10.676192, 0.0], [-0.014102, 4.810153, 1.4955], [2.848706, 6.921927, 1.4955]]}, "structure_after_relaxing_A": {"symbols": ["O", "O", "O", "O", "O", "O", "O", "O", "O", "O", "O", "O", "Al", "Al", "Al", "Ga", "Ga", "Ga", "Ga", "Ga"], "cell": [[5.738, 0.0, 0.0], [-2.903396, 11.732079, 0.0], [0.0, 0.0, 2.973587]], "positions": [[0.208004, 1.953868, 0.0], [2.710891, 2.075685, 0.0], [0.019542, 5.85516, 0.0], [2.798989, 5.834285, 0.0], [0.080509, 9.649936, 0.0], [2.70541, 9.78351, 0.0], [4.257364, 0.053898, 1.486793], [1.571164, 3.815975, 1.486793], [4.086894, 3.926455, 1.486793], [-1.266184, 7.754303, 1.486793], [1.24166, 7.859703, 1.486793], [-1.412066, 11.775427, 1.486793], [2.919724, 3.990357, 0.0], [-0.10968, 7.711602, 0.0], [1.368629, 1.90306, 1.486793], [1.4819, 9.856323, 1.486793], [4.317412, 1.122059, 0.0], [-1.453386, 10.705687, 0.0], [-0.030738, 4.787496, 1.486793], [2.850003, 6.906006, 1.486793]]}}], "superlattice": {"thicknesses_A": {"β-Al₀.₅Ga₁.₅O₃": 10.5, "β-Al₀.₇₅Ga₁.₂₅O₃": 10.4}, "atoms_held": [2, 5, 9, 12, 16, 19, 22, 25, 29, 32, 36, 39, 44, 47, 50, 53, 58, 61, 64, 67, 71, 74, 78, 81, 85, 88, 93, 96, 100, 103, 107, 110, 113, 116, 121, 124, 127, 130, 135, 138], "structure_before_relaxing_A": {"symbols": ["O", "O", "O", "O", "O", "O", "O", "O", "O", "O", "O", "O", "O", "O", "O", "O", "O", "O", "O", "O", "O", "O", "O", "O", "O", "O", "O", "O", "O", "O", "O", "O", "O", "O", "O", "O", "O", "O", "O", "O", "O", "O", "Al", "Al", "Al", "Al", "Al", "Al", "Al", "Ga", "Ga", "Ga", "Ga", "Ga", "Ga", "Ga", "Ga", "Ga", "Ga", "Ga", "Ga", "Ga", "Ga", "Ga", "Ga", "Ga", "Ga", "Ga", "Ga", "Ga", "O", "O", "O", "O", "O", "O", "O", "O", "O", "O", "O", "O", "O", "O", "O", "O", "O", "O", "O", "O", "O", "O", "O", "O", "O", "O", "O", "O", "O", "O", "O", "O", "O", "O", "O", "O", "O", "O", "O", "O", "O", "O", "Al", "Al", "Al", "Al", "Al", "Al", "Al", "Al", "Al", "Al", "Al", "Ga", "Ga", "Ga", "Ga", "Ga", "Ga", "Ga", "Ga", "Ga", "Ga", "Ga", "Ga", "Ga", "Ga", "Ga", "Ga", "Ga"], "cell": [[5.738, 0.0, 0.0], [-2.903396, 11.732079, 0.0], [0.0, 0.0, 20.920826]], "positions": [[0.145172, 1.975053, 0.0], [0.145172, 1.975053, 3.003792], [0.145172, 1.975053, 6.007584], [0.145172, 1.975053, 9.011376], [2.747461, 2.100324, 3.003792], [2.747461, 2.100324, 6.007584], [2.747461, 2.100324, 9.011376], [0.020975, 5.868612, 0.0], [0.020975, 5.868612, 3.003792], [0.020975, 5.868612, 6.007584], [0.020975, 5.868612, 9.011376], [2.813629, 5.863468, 3.003792], [2.813629, 5.863468, 6.007584], [2.813629, 5.863468, 9.011376], [0.087143, 9.631755, 0.0], [0.087143, 9.631755, 3.003792], [0.087143, 9.631755, 6.007584], [0.087143, 9.631755, 9.011376], [2.689432, 9.757026, 3.003792], [2.689432, 9.757026, 6.007584], [2.689432, 9.757026, 9.011376], [4.25161, 0.029498, 1.501896], [4.25161, 0.029498, 4.505688], [4.25161, 0.029498, 7.50948], [1.592937, 3.879723, 1.501896], [1.592937, 3.879723, 4.505688], [1.592937, 3.879723, 7.50948], [1.592937, 3.879723, 10.513272], [4.094256, 3.966308, 1.501896], [4.094256, 3.966308, 4.505688], [4.094256, 3.966308, 7.50948], [-1.259652, 7.765772, 1.501896], [-1.259652, 7.765772, 4.505688], [-1.259652, 7.765772, 7.50948], [-1.259652, 7.765772, 10.513272], [1.241667, 7.852356, 1.501896], [1.241667, 7.852356, 4.505688], [1.241667, 7.852356, 7.50948], [-1.417006, 11.702582, 1.501896], [-1.417006, 11.702582, 4.505688], [-1.417006, 11.702582, 7.50948], [-1.417006, 11.702582, 10.513272], [2.943081, 4.022011, 0.0], [2.943081, 4.022011, 3.003792], [2.943081, 4.022011, 6.007584], [2.943081, 4.022011, 9.011376], [-0.108477, 7.710068, 3.003792], [-0.108477, 7.710068, 6.007584], [-0.108477, 7.710068, 9.011376], [1.35562, 1.900794, 1.501896], [1.35562, 1.900794, 4.505688], [1.35562, 1.900794, 7.50948], [1.478984, 9.831286, 1.501896], [1.478984, 9.831286, 4.505688], [1.478984, 9.831286, 7.50948], [1.478984, 9.831286, 10.513272], [4.295787, 1.078381, 0.0], [4.295787, 1.078381, 3.003792], [4.295787, 1.078381, 6.007584], [4.295787, 1.078381, 9.011376], [-1.461184, 10.653698, 3.003792], [-1.461184, 10.653698, 6.007584], [-1.461184, 10.653698, 9.011376], [-0.02309, 4.818035, 1.501896], [-0.02309, 4.818035, 4.505688], [-0.02309, 4.818035, 7.50948], [2.857694, 6.914044, 1.501896], [2.857694, 6.914044, 4.505688], [2.857694, 6.914044, 7.50948], [2.857694, 6.914044, 10.513272], [0.208004, 1.953868, 12.000066], [0.208004, 1.953868, 14.973653], [0.208004, 1.953868, 17.94724], [2.710891, 2.075685, 12.000066], [2.710891, 2.075685, 14.973653], [2.710891, 2.075685, 17.94724], [2.710891, 2.075685, 0.0], [0.019542, 5.85516, 12.000066], [0.019542, 5.85516, 14.973653], [0.019542, 5.85516, 17.94724], [2.798989, 5.834285, 12.000066], [2.798989, 5.834285, 14.973653], [2.798989, 5.834285, 17.94724], [2.798989, 5.834285, 0.0], [0.080509, 9.649936, 12.000066], [0.080509, 9.649936, 14.973653], [0.080509, 9.649936, 17.94724], [2.70541, 9.78351, 12.000066], [2.70541, 9.78351, 14.973653], [2.70541, 9.78351, 17.94724], [2.70541, 9.78351, 0.0], [4.257364, 0.053898, 10.513272], [4.257364, 0.053898, 13.486859], [4.257364, 0.053898, 16.460446], [4.257364, 0.053898, 19.434033], [1.571164, 3.815975, 13.486859], [1.571164, 3.815975, 16.460446], [1.571164, 3.815975, 19.434033], [4.086894, 3.926455, 10.513272], [4.086894, 3.926455, 13.486859], [4.086894, 3.926455, 16.460446], [4.086894, 3.926455, 19.434033], [-1.266184, 7.754303, 13.486859], [-1.266184, 7.754303, 16.460446], [-1.266184, 7.754303, 19.434033], [1.24166, 7.859703, 10.513272], [1.24166, 7.859703, 13.486859], [1.24166, 7.859703, 16.460446], [1.24166, 7.859703, 19.434033], [1.49133, 0.043348, 13.486859], [1.49133, 0.043348, 16.460446], [1.49133, 0.043348, 19.434033], [2.919724, 3.990357, 12.000066], [2.919724, 3.990357, 14.973653], [2.919724, 3.990357, 17.94724], [-0.10968, 7.711602, 12.000066], [-0.10968, 7.711602, 14.973653], [-0.10968, 7.711602, 17.94724], [-0.10968, 7.711602, 0.0], [1.368629, 1.90306, 10.513272], [1.368629, 1.90306, 13.486859], [1.368629, 1.90306, 16.460446], [1.368629, 1.90306, 19.434033], [1.4819, 9.856323, 13.486859], [1.4819, 9.856323, 16.460446], [1.4819, 9.856323, 19.434033], [4.317412, 1.122059, 12.000066], [4.317412, 1.122059, 14.973653], [4.317412, 1.122059, 17.94724], [-1.453386, 10.705687, 12.000066], [-1.453386, 10.705687, 14.973653], [-1.453386, 10.705687, 17.94724], [-1.453386, 10.705687, 0.0], [-0.030738, 4.787496, 10.513272], [-0.030738, 4.787496, 13.486859], [-0.030738, 4.787496, 16.460446], [-0.030738, 4.787496, 19.434033], [2.850003, 6.906006, 13.486859], [2.850003, 6.906006, 16.460446], [2.850003, 6.906006, 19.434033]]}, "structure_after_relaxing_A": {"symbols": ["O", "O", "O", "O", "O", "O", "O", "O", "O", "O", "O", "O", "O", "O", "O", "O", "O", "O", "O", "O", "O", "O", "O", "O", "O", "O", "O", "O", "O", "O", "O", "O", "O", "O", "O", "O", "O", "O", "O", "O", "O", "O", "Al", "Al", "Al", "Al", "Al", "Al", "Al", "Ga", "Ga", "Ga", "Ga", "Ga", "Ga", "Ga", "Ga", "Ga", "Ga", "Ga", "Ga", "Ga", "Ga", "Ga", "Ga", "Ga", "Ga", "Ga", "Ga", "Ga", "O", "O", "O", "O", "O", "O", "O", "O", "O", "O", "O", "O", "O", "O", "O", "O", "O", "O", "O", "O", "O", "O", "O", "O", "O", "O", "O", "O", "O", "O", "O", "O", "O", "O", "O", "O", "O", "O", "O", "O", "O", "O", "Al", "Al", "Al", "Al", "Al", "Al", "Al", "Al", "Al", "Al", "Al", "Ga", "Ga", "Ga", "Ga", "Ga", "Ga", "Ga", "Ga", "Ga", "Ga", "Ga", "Ga", "Ga", "Ga", "Ga", "Ga", "Ga"], "cell": [[5.738, 0.0, 0.0], [-2.903396, 11.732079, 0.0], [0.0, 0.0, 20.920826]], "positions": [[0.177097, 1.961511, -0.055674], [0.144418, 1.979428, 2.999107], [0.145172, 1.975053, 6.007584], [0.180376, 1.961031, 9.071353], [2.744346, 2.099731, 3.003301], [2.747461, 2.100324, 6.007584], [2.732546, 2.089489, 9.054294], [0.020994, 5.862264, 0.008522], [0.021797, 5.867535, 3.004759], [0.020975, 5.868612, 6.007584], [0.023053, 5.862624, 9.008442], [2.813434, 5.858413, 3.005831], [2.813629, 5.863468, 6.007584], [2.805017, 5.850571, 9.006487], [0.083189, 9.641119, 0.007801], [0.08715, 9.633762, 3.004286], [0.087143, 9.631755, 6.007584], [0.084524, 9.641959, 9.008542], [2.687893, 9.75929, 3.004626], [2.689432, 9.757026, 6.007584], [2.697494, 9.773049, 9.009259], [4.258045, 0.044488, 1.498854], [4.25161, 0.029498, 4.505688], [4.259898, 0.043742, 7.51717], [1.589644, 3.87123, 1.501295], [1.592937, 3.879723, 4.505688], [1.59018, 3.871592, 7.512279], [1.573802, 3.82368, 10.508645], [4.094168, 3.947667, 1.502644], [4.094256, 3.966308, 4.505688], [4.09454, 3.952085, 7.511901], [-1.261447, 7.760828, 1.508102], [-1.259652, 7.765772, 4.505688], [-1.259643, 7.760018, 7.507748], [-1.26257, 7.758435, 10.499245], [1.242132, 7.856278, 1.503447], [1.241667, 7.852356, 4.505688], [1.242567, 7.856667, 7.512154], [-1.416009, 11.709374, 1.511473], [-1.417006, 11.702582, 4.505688], [-1.414, 11.709067, 7.503268], [-1.410311, 11.767131, 10.498223], [2.932645, 4.006071, 0.007769], [2.941335, 4.015336, 3.005776], [2.943081, 4.022011, 6.007584], [2.933765, 4.006851, 9.009976], [-0.108114, 7.711273, 3.005273], [-0.108477, 7.710068, 6.007584], [-0.108353, 7.71198, 9.006297], [1.346192, 1.899242, 1.486151], [1.35562, 1.900794, 4.505688], [1.347801, 1.899232, 7.52444], [1.479863, 9.842609, 1.502049], [1.478984, 9.831286, 4.505688], [1.481384, 9.840624, 7.512357], [1.48239, 9.845232, 10.50627], [4.306314, 1.100356, -0.001409], [4.29439, 1.083167, 3.006396], [4.295787, 1.078381, 6.007584], [4.308489, 1.099626, 9.018825], [-1.462032, 10.653934, 3.005493], [-1.461184, 10.653698, 6.007584], [-1.456306, 10.681224, 9.018932], [-0.027511, 4.812215, 1.507821], [-0.02309, 4.818035, 4.505688], [-0.026274, 4.814997, 7.50669], [2.854485, 6.911115, 1.50624], [2.857694, 6.914044, 4.505688], [2.855401, 6.91258, 7.510536], [2.853956, 6.908944, 10.502374], [0.212057, 1.945737, 12.002528], [0.208004, 1.953868, 14.973653], [0.209203, 1.948929, 17.940992], [2.716396, 2.076455, 11.995323], [2.710891, 2.075685, 14.973653], [2.713287, 2.075946, 17.946578], [2.728812, 2.087106, -0.038278], [0.022401, 5.858046, 11.992956], [0.019542, 5.85516, 14.973653], [0.019513, 5.856549, 17.947779], [2.798361, 5.84197, 11.993449], [2.798989, 5.834285, 14.973653], [2.798259, 5.839991, 17.949476], [2.805624, 5.848482, 0.011285], [0.080687, 9.647642, 11.994605], [0.080509, 9.649936, 14.973653], [0.080069, 9.647564, 17.947912], [2.706383, 9.783259, 11.994754], [2.70541, 9.78351, 14.973653], [2.70644, 9.781149, 17.947879], [2.697578, 9.772427, 0.007412], [4.254973, 0.039642, 10.510104], [4.258102, 0.053191, 13.485698], [4.257364, 0.053898, 16.460446], [4.252836, 0.039294, 19.429885], [1.571264, 3.815767, 13.482688], [1.571164, 3.815975, 16.460446], [1.572797, 3.823349, 19.431844], [4.086743, 3.95121, 10.504983], [4.086108, 3.931993, 13.482764], [4.086894, 3.926455, 16.460446], [4.086553, 3.946378, 19.434913], [-1.264453, 7.752791, 13.48339], [-1.266184, 7.754303, 16.460446], [-1.26404, 7.757957, 19.440602], [1.243107, 7.858688, 10.503919], [1.242631, 7.861272, 13.485132], [1.24166, 7.859703, 16.460446], [1.241938, 7.857436, 19.436407], [1.494435, 0.041592, 13.483704], [1.49133, 0.043348, 16.460446], [1.490904, 0.036769, 19.441682], [2.921812, 3.998007, 11.992371], [2.919724, 3.990357, 14.973653], [2.920235, 3.997173, 17.949312], [-0.109524, 7.711505, 11.993611], [-0.10968, 7.711602, 14.973653], [-0.110184, 7.710278, 17.948492], [-0.108753, 7.711292, 0.010146], [1.375996, 1.90407, 10.523441], [1.370117, 1.903046, 13.489184], [1.368629, 1.90306, 16.460446], [1.374842, 1.905566, 19.417906], [1.483246, 9.854195, 13.484196], [1.4819, 9.856323, 16.460446], [1.481339, 9.845438, 19.434531], [4.320596, 1.115061, 11.994615], [4.317412, 1.122059, 14.973653], [4.318869, 1.118224, 17.949079], [-1.45212, 10.705424, 11.994735], [-1.453386, 10.705687, 14.973653], [-1.452974, 10.704607, 17.947972], [-1.456934, 10.681654, -0.002518], [-0.024893, 4.796346, 10.499429], [-0.0297, 4.79172, 13.481988], [-0.030738, 4.787496, 16.460446], [-0.026127, 4.794527, 19.440182], [2.850454, 6.90653, 13.485056], [2.850003, 6.906006, 16.460446], [2.852884, 6.908992, 19.438526]]}}, "run_times": ["r²SCAN relaxation of a strained layer in the DFT code, 2 runs (20 atoms): 16 to 28 s each on 16 vCPUs (AMD EPYC).", "r²SCAN bands and permittivity of a strained layer in the DFT code, 2 runs (20 atoms): 55 to 78 s each on 16 vCPUs (AMD EPYC).", "r²SCAN, HSE06, dielectric-dependent hybrid and spin–orbit levels of a strained layer in the DFT code, 2 runs (20 atoms): 62 to 82 s each on 16 vCPUs (AMD EPYC).", "r²SCAN relaxation of the superlattice (140 atoms): 96 s on 16 vCPUs (AMD EPYC)."]}